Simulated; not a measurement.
{"formula": "Ag2PSe3", "space_group": "P2_12_12_1", "property": "point defect", "of": {"defect": "N on Se's site", "site": ["Se", "4a", 0.2364, 0.1962, 0.7867]}, "method": {"name": "HSE06 supercell at one k-point, with the atoms held where r²SCAN left them after a search in PBEsol, and corrected for its size", "program": "VASP 6.6.1, with our DFT code for the band gap and the permittivities, and pydefect 0.10.1 for the correction", "known_error": "Only two deep acceptors' levels were checked, which were 0.06 and 0.13 eV deeper than measured; it binds localised holes less deeply than our study in r²SCAN, by up to 2 eV in the widest gaps."}, "notes": ["Only the nearest neighbours are listed, so longer bonds may be left out.", "The remaining notes are on the crystal's structure and ground state.", "r²SCAN puts Cu's and Ag's filled d levels too high, so such a compound's gap is typically 0.6 to 1.1 eV too narrow, and can close."], "caution": "Some of these results are doubtful; see the notes after them.", "values": {"host_band_gap_eV": 1.87, "stable_charges": [0, -1], "further_charges_may_be_stable": true, "transition_levels": [{"charges": "0/-1", "above_valence_band_eV": null, "below_conduction_band_eV": null}]}, "structure": {"cell": {"a": 6.583, "b": 11.653, "c": 14.475}, "sites": [["Ag", "4a", 0.0325, 0.1966, 0.1094], ["Ag", "4a", 0.081, 0.3834, 0.6256], ["Ag", "4a", 0.0884, 0.6391, 0.6122], ["Ag", "4a", 0.2279, 0.2883, 0.3715], ["P", "4a", 0.07, 0.0049, 0.4558], ["P", "4a", 0.1112, 0.9707, 0.2991], ["Se", "4a", 0.0831, 0.6753, 0.0367], ["Se", "4a", 0.1103, 0.363, 0.9859], ["Se", "4a", 0.1288, 0.9868, 0.0187], ["Se", "4a", 0.1937, 0.4725, 0.2616], ["Se", "4a", 0.2051, 0.8831, 0.745], ["Se", "4a", 0.2364, 0.1962, 0.7867]], "relaxed_in": "r²SCAN", "starting_structure": "a measured one from the Crystallography Open Database"}, "ground_state": {"method": "r²SCAN", "program": "our DFT code", "energy_above_hull_meV_per_atom": 0, "magnetic_order": "none"}, "notes_on_the_results": {"notes": ["Charges from +1 to −1 were calculated, in a supercell of 96 atoms whose images lie 13.2 Å apart. There, at one mean-value k-point, away from Γ, VASP relaxed ten defect structures with PBEsol, and then, with r²SCAN, the best at each charge that the defect held. A relaxation stops, often at its first step in the second functional, once it is predicted to gain under 4 meV more in the first or 8 meV in the second, and that gain is counted. One that runs out of steps may have up to 50 meV left. The size correction (after Kumagai and Oba) uses a static permittivity taken as 11.4 to 14.2 by axis. In our DFT code's perturbation theory with r²SCAN a polar vibration is too near zero in frequency to fix the permittivity, and that vibration is taken as real and very soft. Of two sites it is on the one that is lowest at a charge of −1, by 0.36 eV in PBEsol. Its other charges were started only there, and on another site its levels may differ. Of the six sites that Se has, only three were calculated.", "VASP then ran HSE06 on two of the defect's structures and on the perfect cell, with the atoms held. Those are the states that were stable in r²SCAN or might become so, and the hybrid hasn't tested any other charge. The valence-band top is the perfect cell's highest level, moved by r²SCAN's step from its k-point to the true top, and the gap of 1.9 eV is HSE06's by our DFT code.", "As the Fermi level rises through the gap, the defect's charge goes from 0 to −1. (0/−1) isn't settled: at a charge of 0, the study in r²SCAN, with self-interaction taken out, traps its hole, and the hybrid binds it less than that study does, and by under 0.6 eV if at all, on a structure from that study. It isn't known whether the defect can turn positive.", "Counting from the valence-band top, the study from r²SCAN's energies, in the same gap, has (0/−1) at 0.38 eV. That study's energy at a charge of 0 isn't plain r²SCAN's, whose self-interaction tends to spread a carrier. The trapped hole's energy is taken from its orbital, as calculated in the same structure without that carrier.", "At a charge of −1, it has 1 P at 1.55 Å and 1 Ag at 2.22 Å, where Se had 1 P at 2.20 Å and 1 Ag at 2.68 Å, and lies 0.6 Å off the site, and one Ag atom has moved 2.1 Å off its site.", "With self-interaction taken out, the study in r²SCAN traps a hole 0.38 eV from the valence-band top, at a charge of 0. Methods can differ by half an eV or more on such a carrier, even on one structure.", "It didn't settle on every site, so a lower one may have been missed.", "These further numbers aren't settled. A state at a charge of 0 isn't counted, since a carrier is bound less than in r²SCAN with its self-interaction taken out. If it is counted, then by HSE06's own states, at 0 and −1, (0/−1) lies 0.26 eV above the valence-band top.", "No starting structure put a second hole into the first one's distortion, so a state with two may lie lower than any here, which would deepen its level or add one."]}, "run_times": {"this_property": ["Our DFT code, r²SCAN single point (48 atoms, 8 k-points): 75 s on 4 vCPUs (AMD EPYC).", "Our DFT code, HSE06 single point with band energies (48 atoms, 4 k-points, bands at 3 k-points): 8.9 min on 32 vCPUs (Intel Xeon).", "Our DFT code, r²SCAN single point with band energies (48 atoms, 30 k-points, bands at 4 k-points): 68 s on 16 vCPUs (AMD EPYC).", "Our DFT code, r²SCAN DFPT Γ-point phonons, permittivity and Born charges with their ground state (48 atoms, 24 k-points, further k-points of its own for the field's response): 25 min on 16 vCPUs (AMD EPYC).", "pydefect, finite-size charge corrections, 14 runs: 2 to 5 s each on 4 vCPUs, summing to 38 s.", "Its runs, timed or not, include those on the perfect crystal, and the semilocal search for the defect's structures."]}}